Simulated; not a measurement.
{"material": "amorphous Si₇₃B₂₇ oxide", "family": "silicate glasses and oxynitrides", "design": {"base": "Si", "second": "B", "second_percent": 27, "third": null, "third_percent": 0, "fourth": null, "fourth_percent": 0, "nitrogen": 0}, "nominal_atomic_percent": {"B": 9.42, "O": 65.1, "Si": 25.48}, "method": "One cell of this glass, which learned potentials quenched from the melt and DFT then relaxed. One cell's values scatter about the glass's. Springs kept the hot anions from pairing. So fast a quench leaves more disorder than a real glass has, and the composition may really crystallise or unmix. VASP then calculated the cells in r²SCAN+rVV10 at one k-point, without spin. A cell counts as relaxed if no force is over 0.15 eV/Å. A learned potential proposes how the ions follow a strain or a field, and directions in which it slides are pinned. That can leave one cell's modulus a fifth too high. The moduli are Voigt's averages, an upper bound. Neighbours are counted within 1.32 times the cation's usual distance to its three nearest anions, and their means are over the cations. The mean bond length averages each kind of bond's median. The formation energy is from the elements' crystals and molecules, whose runs had their own cutoff and k-meshes, with no correction. The electrons' responses are plain r²SCAN's. The spectrum is of independent electrons on a finer mesh, with the empty bands raised by HSE06's shift. Tauc's line is fitted where α is 30,000 to 200,000 per cm, and no gap is given where it ends well below the cells' lowest transitions. The index is at 633 nm, from ε∞ in a finite field, with that spectrum's dispersion.", "check_against_measurements": {"summary": "Against measurements on dense films and bulk glasses of oxides and oxynitrides, this method's mean error, and its root-mean-square error in a change, were: density 1% low and 5% (45 cases); Young's modulus 18% low and 21% (29 cases); index 1% high and 3% (34 cases); dielectric constant κ 3% low and 37% (76 cases); Tauc gap 13% low and 23% (31 cases, and 1 with no value). Over amorphous materials of all sorts, they were 1% high and 2% for 50 bond lengths, and 1% high and 13% for 53 coordination numbers. No formation energy or thermal conductivity was compared.", "properties": {"density": {"bar": "met", "least_change_taken_as_resolved": "12%"}, "Young's modulus": {"bar": "missed, with an error in a change of 21% (23% among films), against a bar of 11% and 64% for predicting no change", "least_change_taken_as_resolved": "26%"}, "refractive index": {"bar": "missed, with an error in a change of 4.1% among films, against a bar of 3.5% and 19% for predicting no change", "least_change_taken_as_resolved": "7%"}, "dielectric constant κ": {"bar": "missed, with an error in a change of 37% (45% among films), against a bar of 15% and 90% for predicting no change", "least_change_taken_as_resolved": "57%"}, "Tauc gap": {"bar": "missed, with an error in a change of 23%, against a bar of 9% and 39% for predicting no change", "least_change_taken_as_resolved": "26%"}, "mean bond length": {"bar": "missed, with an error in a change of 2.7% among films, against a bar of 2% and 22% for predicting no change", "least_change_taken_as_resolved": "4%"}, "mean coordination number": {"bar": "missed, with an error in a change of 13% (15% among films), against a bar of 10% and 69% for predicting no change", "least_change_taken_as_resolved": "17%"}}}, "atoms_in_the_cell": {"B": 10, "O": 67, "Si": 26}, "density_g_per_cm3": 2.079, "youngs_modulus_gpa": 44.703, "mean_coordination": 3.722, "mean_bond_length_angstrom": 1.563, "formation_energy_ev_per_atom": -2.865, "bulk_modulus_gpa": 35.681, "shear_modulus_gpa": 17.311, "failures": [], "structure_from_the_learned_potential": {"cubic_cell_side_angstrom": 11.498, "positions_angstrom": {"B": [[7.084, 5.828, 4.457], [0.911, 9.475, 2.237], [1.586, 9.314, 6.709], [9.011, 1.624, 9.47], [3.165, 5.049, 10.154], [7.477, 8.955, 1.047], [2.441, 3.741, 0.567], [6.313, 9.173, 4.885], [2.181, 0.736, 10.465], [6.137, 2.581, 1.835]], "O": [[0.566, 2.762, 9.066], [3.877, 8.222, 11.378], [6.031, 6.498, 0.215], [2.813, 3.058, 1.685], [0.381, 10.303, 1.29], [0.914, 0.251, 10.693], [7.744, 6.792, 9.751], [9.76, 9.891, 8.069], [6.046, 5.921, 3.589], [1.323, 3.402, 4.401], [8.721, 1.057, 1.232], [2.262, 10.154, 7.54], [9.918, 11.436, 5.945], [9.364, 11.251, 3.41], [8.037, 1.522, 4.887], [5.094, 1.883, 1.299], [9.46, 7.045, 5.802], [8.191, 10.036, 1.405], [1.476, 9.206, 10.664], [3.117, 0.596, 2.62], [4.245, 5.608, 9.539], [1.751, 5.613, 5.847], [6.105, 8.959, 1.076], [8.59, 5.391, 0.204], [7.785, 9.39, 9.719], [3.012, 1.059, 11.494], [10.295, 6.974, 3.338], [9.839, 3.434, 1.023], [1.941, 4.958, 9.525], [5.411, 1.146, 5.116], [6.929, 6.358, 5.727], [6.838, 0.199, 2.99], [4.395, 0.078, 7.32], [8.199, 7.867, 0.668], [10.834, 4.968, 4.957], [10.809, 4.733, 10.339], [2.154, 8.214, 6.149], [8.319, 5.384, 4.064], [9.663, 2.094, 8.352], [3.63, 6.695, 4.525], [1.396, 0.805, 4.679], [0.031, 0.311, 7.977], [6.278, 2.719, 3.204], [1.599, 10.006, 3.297], [3.49, 10.828, 4.901], [3.339, 4.568, 11.433], [3.787, 10.164, 9.626], [5.55, 7.857, 8.85], [4.353, 7.21, 2.122], [2.913, 7.775, 9.026], [10.566, 1.912, 4.283], [7.107, 3.076, 1.013], [1.147, 5.776, 3.234], [2.639, 0.851, 9.164], [5.427, 8.531, 4.087], [0.283, 9.61, 6.42], [5.932, 10.184, 5.704], [10.378, 9.987, 10.602], [0.793, 8.12, 2.084], [4.001, 6.523, 7.057], [11.096, 5.886, 1.116], [7.619, 8.747, 4.952], [1.223, 3.463, 0.02], [7.743, 8.138, 7.49], [8.627, 2.488, 10.445], [0.216, 2.432, 6.533], [8.731, 0.3, 9.636]], "Si": [[2.99, 8.871, 10.207], [0.931, 4.952, 4.617], [0.727, 4.005, 10.062], [0.37, 10.295, 11.168], [0.099, 6.711, 2.414], [7.615, 6.593, 11.348], [8.561, 2.519, 0.572], [7.163, 8.07, 8.963], [9.731, 6.058, 4.543], [9.47, 0.782, 4.654], [5.093, 7.705, 0.79], [2.865, 6.786, 5.931], [8.26, 11.382, 2.239], [10.764, 10.681, 7.086], [3.276, 11.082, 8.377], [3.507, 1.614, 1.437], [0.513, 2.129, 4.97], [7.968, 7.587, 6.035], [4.769, 11.306, 5.766], [9.17, 10.253, 9.531], [2.376, 11.327, 3.838], [4.885, 7.073, 3.624], [6.627, 1.407, 4.089], [4.228, 6.926, 8.596], [10.115, 4.878, 0.316], [11.238, 1.911, 7.977]]}}, "structure_relaxed_by_dft": {"cubic_cell_side_angstrom": 11.512, "positions_angstrom": {"B": [[7.089, 5.849, 4.445], [0.909, 9.48, 2.243], [1.601, 9.325, 6.719], [9.028, 1.62, 9.481], [3.166, 5.056, 10.177], [7.486, 8.97, 1.041], [2.441, 3.736, 0.574], [6.322, 9.191, 4.891], [2.179, 0.745, 10.489], [6.156, 2.583, 1.836]], "O": [[0.565, 2.752, 9.084], [3.882, 8.235, 11.38], [6.035, 6.515, 0.216], [2.805, 3.053, 1.697], [0.371, 10.308, 1.297], [0.91, 0.265, 10.726], [7.742, 6.805, 9.762], [9.772, 9.897, 8.08], [6.054, 5.946, 3.571], [1.32, 3.405, 4.414], [8.728, 1.069, 1.249], [2.273, 10.166, 7.554], [9.946, 11.443, 5.953], [9.382, 11.253, 3.412], [8.05, 1.489, 4.909], [5.094, 1.888, 1.333], [9.466, 7.054, 5.805], [8.202, 10.058, 1.386], [1.483, 9.241, 10.68], [3.116, 0.584, 2.621], [4.24, 5.633, 9.564], [1.756, 5.63, 5.843], [6.112, 8.975, 1.066], [8.603, 5.399, 0.196], [7.792, 9.399, 9.728], [3.021, 1.066, 11.511], [10.31, 6.975, 3.341], [9.851, 3.443, 1.033], [1.942, 4.954, 9.543], [5.417, 1.137, 5.107], [6.929, 6.394, 5.711], [6.856, 0.179, 3.002], [4.391, 0.093, 7.327], [8.206, 7.875, 0.666], [10.848, 4.977, 4.967], [10.821, 4.732, 10.353], [2.179, 8.234, 6.152], [8.329, 5.391, 4.067], [9.682, 2.087, 8.358], [3.653, 6.717, 4.536], [1.39, 0.8, 4.677], [0.035, 0.297, 7.998], [6.34, 2.707, 3.204], [1.598, 10.014, 3.303], [3.487, 10.847, 4.912], [3.34, 4.57, 11.456], [3.795, 10.181, 9.635], [5.549, 7.874, 8.856], [4.348, 7.24, 2.119], [2.909, 7.795, 9.037], [10.575, 1.91, 4.29], [7.109, 3.075, 0.99], [1.144, 5.777, 3.234], [2.631, 0.85, 9.18], [5.452, 8.552, 4.072], [0.292, 9.616, 6.436], [5.918, 10.186, 5.726], [10.389, 10.008, 10.615], [0.79, 8.125, 2.083], [3.997, 6.529, 7.074], [11.11, 5.894, 1.111], [7.638, 8.785, 4.966], [1.224, 3.457, 0.019], [7.745, 8.141, 7.498], [8.662, 2.485, 10.464], [0.224, 2.412, 6.543], [8.737, 0.296, 9.643]], "Si": [[2.992, 8.893, 10.217], [0.932, 4.958, 4.621], [0.724, 4.001, 10.074], [0.365, 10.319, 11.188], [0.099, 6.717, 2.412], [7.622, 6.598, 11.361], [8.575, 2.526, 0.574], [7.164, 8.082, 8.97], [9.74, 6.064, 4.549], [9.49, 0.768, 4.661], [5.094, 7.723, 0.786], [2.876, 6.801, 5.934], [8.277, 11.39, 2.239], [10.782, 10.683, 7.1], [3.278, 11.103, 8.39], [3.508, 1.613, 1.446], [0.513, 2.125, 4.974], [7.978, 7.61, 6.036], [4.768, 11.323, 5.775], [9.177, 10.265, 9.542], [2.375, 11.335, 3.84], [4.892, 7.1, 3.617], [6.647, 1.392, 4.095], [4.224, 6.942, 8.61], [10.127, 4.884, 0.316], [11.258, 1.899, 7.99]]}}, "run_times": ["melt and quench on the learned potential PET-MAD-S 1.6 (with VASP's single points, to correct its pressure) (103 atoms): 7,369 s on 4 vCPUs (AMD EPYC).", "r²SCAN+rVV10 relaxation in VASP, 6 runs (98 to 103 atoms): 267 to 592 s each on 16 vCPUs (AMD EPYC, Intel Xeon).", "r²SCAN response to a field in VASP, 4 runs (98 to 103 atoms): 655 to 1,531 s each on 16 vCPUs (AMD EPYC, Intel Xeon).", "r²SCAN response to a field in VASP (again, by damped steps, as the Born charges had missed their sum rule), 3 runs (98 to 103 atoms): 1,503 to 2,003 s each on 16 vCPUs (AMD EPYC, Intel Xeon).", "r²SCAN+rVV10 force constants in VASP, 4 runs (98 to 103 atoms): 392 to 739 s each on 16 vCPUs (AMD EPYC, Intel Xeon).", "r²SCAN+rVV10 elastic constants in VASP, 6 runs (98 to 103 atoms): 740 to 1,042 s each on 16 vCPUs (AMD EPYC, Intel Xeon).", "HSE06 levels in VASP, 4 runs (98 to 103 atoms): 130 to 225 s each on 16 vCPUs (AMD EPYC).", "r²SCAN optical spectrum in VASP, 4 runs (98 to 103 atoms): 430 to 717 s each on 16 vCPUs (AMD EPYC, Intel Xeon).", "melt and quench on the learned potential PET-MAD-S 1.6, 5 runs (98 to 103 atoms): 2,999 to 7,600 s each on 4 vCPUs (AMD EPYC, Intel Xeon)."]}